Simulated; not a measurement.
{"formula": "KTlAgCl6", "space_group": "C2", "property": "relaxed structure and formation energy", "method": {"name": "r²SCAN+rVV10", "program": "dft"}, "notes": ["A learned potential took the relaxation's first steps, and DFT finished it. No distortion of lower symmetry was looked for, except any that an order of spins or orbitals brings, so the crystal may be unstable against one.", "The values with spin–orbit coupling rest on a further run, with no atom moved and the spins started along c. All the others leave it out.", "The hull is built from a list of measured and predicted phases of these elements, in the same method. Most of those were relaxed by a learned potential and then loosely by DFT, which in a few left the potential's cell as it was.", "In our tests the cohesive energies of 22 transition metals missed by 0.4 eV per atom on average, and a compound carries its elements' errors in proportion.", "Without spin–orbit coupling, which lowers free atoms of Tl, Pb, Bi and Po, the cohesive energy is too high.", "A label such as Cl1 counts that element's sites, in the structure's order.", "The formation energy is relative to bcc K, hcp Tl, fcc Ag and Cl₂ molecules.", "Our list of phases has no other structure of this formula, so none was compared.", "Its gap is called direct or indirect in the zone of the magnetic cell, which is twice as large as the crystal's primitive cell and folds its bands.", "Without a U, the gap in r²SCAN+rVV10 of a compound with moments on an open d shell can be several times too narrow.", "r²SCAN+rVV10 can choose the wrong magnetic order, or give one to a crystal that really has none."], "caution": "Some of these results are doubtful; see the notes after them.", "structure": {"cell": {"a": 7.087, "b": 11.071, "c": 6.623, "beta": 95.31}, "sites": [["K", "2a", 0, 0, 0], ["Tl", "2b", 0, 0.6651, 0.5], ["Ag", "2b", 0, 0.3176, 0.5], ["Cl", "4c", 0.1237, 0.48, 0.7292], ["Cl", "4c", 0.1803, 0.8001, 0.7527], ["Cl", "4c", 0.1881, 0.1645, 0.7015]], "relaxed_in": "r²SCAN+rVV10", "before_relaxation": {"source": "a calculated one from the Alexandria database", "space_group": "C2", "cell": {"a": 7.265, "b": 11.316, "c": 6.915, "beta": 95.05}, "sites": [["K", "2a", 0, 0, 0], ["Tl", "2b", 0, 0.6665, 0.5], ["Ag", "2b", 0, 0.3199, 0.5], ["Cl", "4c", 0.1223, 0.4819, 0.7197], ["Cl", "4c", 0.1732, 0.7992, 0.7469], ["Cl", "4c", 0.1859, 0.1683, 0.6939]]}}, "values": {"formation_energy_eV_per_atom": -1.119, "energy_above_hull_meV_per_atom": 34, "cohesive_energy_eV_per_atom": 2.71, "band_gap_eV": 0.65, "gap_is_direct": false, "least_direct_gap_eV": 0.75, "density_g_per_cm3": 3.62, "volume_Å3_per_atom": 28.74, "magnetic_order": "antiferromagnetic", "kind_of_order_is_decided_in_this_method": false, "net_moment_μB_per_formula_unit": 0.0, "formation_energy_with_spin_orbit_eV_per_atom": -1.11, "band_gap_with_spin_orbit_eV": 0.65, "dimensions_of_bonding": 3, "is_polar": true, "nearest_neighbours_Å": {"Ag–Cl": 2.46, "Tl–Cl": 2.5, "K–Cl": 3.08}, "neighbours": {"K": "6 Cl (4 at 3.08 and 2 at 3.10 Å) [KCl₆ octahedron, angles 82 to 108°]", "Tl": "6 Cl (2 at 2.50, 2 at 2.65 and 2 at 2.69 Å) [TlCl₆ octahedron, angles 79 to 107°]", "Ag": "6 Cl (2 at 2.46, 2 at 2.47 and 2 at 2.94 Å) [AgCl₆ octahedron, uneven bonds, angles 82 to 99°]", "Cl1": "1 Ag at 2.46 Å, 1 Tl at 2.65 Å (Ag–Cl–Tl 98°) and 1 K at 3.08 Å", "Cl2": "1 Tl at 2.50 Å, 1 Ag at 2.94 Å and 1 K at 3.10 Å", "Cl3": "1 Ag at 2.47 Å, 1 Tl at 2.69 Å (Ag–Cl–Tl 99°) and 1 K at 3.08 Å"}, "shortest_distances_of_other_pairs_Å": {"Tl–Ag": 3.85}, "lowest_mixture_of_other_formulas": [{"formula": "KAgCl3", "space_group": "Pnma", "share_of_atoms": 0.556, "formation_energy_eV_per_atom": -1.326, "structure_is_from": "Alexandria"}, {"formula": "TlCl3", "space_group": "C2/m", "share_of_atoms": 0.444, "formation_energy_eV_per_atom": -0.939, "structure_is_from": "the Materials Project"}], "energy_above_that_mixture_meV_per_atom": 34}, "notes_on_the_results": {"notes": ["The lowest orders that were compared lie within 1 meV per magnetic atom of each other, so in this method the crystal would order only below about 10 K, if at all, unless other pairs of spins couple more strongly.", "Through its 6 Cl, Tl shares edges with 3 Ag. Through its 6 Cl, Ag shares edges with 3 Tl. That count leaves out K.", "The magnetic order is undecided, since the lowest states are too close to rank with confidence.", "The gap depends on the order: in r²SCAN+rVV10 and on the same k-points, another state, with a net moment of 1.0 μB per formula unit, has a gap that is 0.11 eV narrower."], "on_the_method": {"known_error": "On compounds with a large volume per atom in our tests, it missed measured formation enthalpies by 0.06 eV per atom and volumes by 1.7% on average. Its competing phases and elements may have used any of our builds. Put on one zero, their energies agreed within 0.13 meV per atom in nine of ten, but about one magnetic run in fifty ended in another state."}}, "run_times": {"relaxation_and_ground_state": ["The learned potential PET-MAD, first guess at the structure, which DFT may not use (9 atoms): 13 s on 4 vCPUs (Intel Xeon).", "r²SCAN+rVV10 single point, 2 runs (9 atoms): 10 s (84 k-points, light settings) and 28 s (36 k-points, spin-polarised) on 4 vCPUs (Intel Xeon).", "r²SCAN+rVV10 single point, 14 runs (spin-polarised): from 10 s (9 atoms, 96 k-points, light settings) to 33 s (9 atoms, 192 k-points) on 16 vCPUs (Intel Xeon), summing to 4.0 min.", "r²SCAN+rVV10 relaxation (9 atoms, 72 k-points, spin-polarised, 8 steps): 41 s on 16 vCPUs (Intel Xeon).", "r²SCAN+rVV10 single point with band energies, 3 runs (18 atoms, spin-polarised): from 23 s (36 k-points, bands at 12 k-points) to 94 s (90 k-points, bands at 95 k-points) on 16 vCPUs (Intel Xeon), summing to 3.3 min.", "r²SCAN+rVV10+SOC single point with band energies (18 atoms, 36 k-points, bands at 12 k-points): 58 s on 16 vCPUs (Intel Xeon).", "Together these used 2.4 vCPU-hours."]}}